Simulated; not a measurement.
{"formula": "Y3CuSn2", "space_group": "Pnma", "property": "Mössbauer parameters", "of": {"nucleus": "119Sn"}, "method": {"name": "r²SCAN", "program": "dft", "known_error": "In our tests its isomer shifts missed 27 measured ones by 0.12 mm/s on average, and its splittings were typically a quarter off, and too large for tin(II)."}, "notes": ["The parameters are for atoms at rest. Velocities are for the γ ray of 23.87 keV. The splitting has the sign of eQVzz, for the excited level's tabulated quadrupole moment Q of −132 mb (Stone, IAEA, INDC(NDS)-0833, 2021). A site's number counts its element's sites in the structure's order.", "The isomer shift is against CaSnO₃ or SnO₂, from the density at the nucleus by a straight line that is fitted to the measured shifts of 27 sites. How well it ranks similar crystals hasn't been tested.", "Spin–orbit coupling is left out, which can move the gradients at and beside Sn. In our tests it moved some heavy elements' by next to nothing, and Bi's in Bi₂Se₃ by over half.", "Where the asymmetry is near 1, the signs and Vzz's axis say little."], "structure": {"cell": {"a": 11.952, "b": 4.406, "c": 11.844}, "sites": [["Y", "4c", 0.0578, 0.25, 0.1257], ["Y", "4c", 0.2206, 0.25, 0.7963], ["Y", "4c", 0.374, 0.25, 0.0591], ["Cu", "4c", 0.1345, 0.25, 0.3582], ["Sn", "4c", 0.3099, 0.25, 0.4962], ["Sn", "4c", 0.4846, 0.25, 0.8155]], "relaxed_in": "r²SCAN", "starting_structure": "a guess, made by putting other elements into a known structure and scaling its cell"}, "values": {"sites": {"Sn1": {"isomer_shift_mm_per_s": 1.74, "quadrupole_splitting_mm_per_s": 0.76, "Vzz_1e21_V_per_m2": -8.17, "asymmetry": 0.88, "Vzz_axis": "along b"}, "Sn2": {"isomer_shift_mm_per_s": 1.69, "quadrupole_splitting_mm_per_s": -0.42, "Vzz_1e21_V_per_m2": 5.01, "asymmetry": 0.3, "Vzz_axis": "along b"}}, "mean_isomer_shift_mm_per_s": 1.72}, "ground_state": {"method": "r²SCAN", "program": "dft", "energy_above_hull_meV_per_atom": 27, "magnetic_order": "none"}, "notes_on_the_results": {"notes": ["By Löwdin's projections, Sn1's valence shell holds 1.38 s and 3.44 p electrons, of which the p orbital along the axis of Vzz holds 1.17 electrons, and the two across it 1.13 each on average; Sn2's valence shell holds 1.35 s and 3.49 p electrons, of which the p orbital along the axis of Vzz holds 1.13 electrons, and the two across it 1.18 each on average. These counts move charge from anions to cations, so they compare only between sites with like neighbours, and to about 0.03 electron. In our tests an imbalance of under 0.2 electron followed the gradient poorly. In a few test crystals an s electron was worth about +3.6 mm/s of shift, and a p electron −0.4."]}, "run_times": {"this_property": ["r²SCAN single point with electric field gradients, 2 runs (24 atoms): 39 s (144 k-points) and 58 s (320 k-points) on 16 vCPUs (Intel Xeon).", "r²SCAN single point (24 atoms, 144 k-points): 52 s on 16 vCPUs (Intel Xeon).", "Together these used 40 vCPU-minutes."]}}